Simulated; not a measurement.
{"formula": "LaAsS3", "space_group": "Pna2_1", "property": "band gap under pressure", "method": {"name": "r²SCAN, from cells of slightly less and more volume with the shape and atoms relaxed, at 0 K", "program": "dft", "known_error": "In our tests of r²SCAN on nine mostly stiff crystals without moments, the gap's dE/d ln V was on average 1.0 eV from the measured one and its dE/dP 7 meV per GPa, though a soft crystal's error per GPa can be many times that."}, "notes": ["The remaining notes are on the crystal's structure and ground state.", "The gap in r²SCAN is typically 20 to 30% too narrow, by our tests."], "caution": "The crystal's structure or ground state is in some doubt; see the notes after the results.", "structure": {"cell": {"a": 7.515, "b": 6.637, "c": 9.602}, "sites": [["La", "4a", 0.1109, 0.0406, 0], ["As", "4a", 0.0415, 0.5381, 0.2138], ["S", "4a", 0.0327, 0.3591, 0.4955], ["S", "4a", 0.1695, 0.8214, 0.3019], ["S", "4a", 0.2017, 0.8502, 0.6826]], "relaxed_in": "r²SCAN", "starting_structure": "a calculated one from the Alexandria database"}, "values": {"gap_slope_with_pressure_meV_per_GPa": -67.3, "gap_slope_with_log_volume_eV": 3.08, "least_direct_gap_slope_with_log_volume_eV": 1.63, "hydrostatic_bulk_modulus_GPa": 45.8}, "ground_state": {"method": "r²SCAN", "program": "dft", "energy_above_hull_meV_per_atom": 39, "band_gap_eV": 1.39, "magnetic_order": "none"}, "notes_on_the_results": {"notes": ["With 2% less and more volume (steps of 0.02 in ln V), and the shape and atoms relaxed, the pressure changes by +0.95 and −0.88 GPa, which is a bulk modulus of 45.8 GPa. Each 1% of volume changes a by 0.23%, b by 0.55% and c by 0.23%.", "The r²SCAN gap changes by −64 meV when squeezed and by +59 meV when stretched, so dE/d ln V is 3.08 eV and dE/dP is −67.3 meV per GPa.", "The least direct gap changes by −32 meV when squeezed and by +33 meV when stretched, so its dE/d ln V is 1.63 eV and its dE/dP is −35.6 meV per GPa.", "The remaining notes are on the crystal's structure and ground state.", "Another structure of this formula, one built by analogy with a form of LaAsO₃, in space group P2_1/m, lies 33 meV per atom below the crystal."]}, "run_times": {"this_property": ["r²SCAN relaxation in a fixed cell, 8 runs (20 atoms, 90 k-points): from 22 s (1 step) to 69 s (5 steps) on 16 vCPUs (AMD EPYC), summing to 6.4 min.", "r²SCAN single point with band energies, 3 runs (20 atoms, 24 k-points, bands at 54 k-points): 20 to 25 s each on 16 vCPUs (AMD EPYC), summing to 69 s.", "Together these used 2.0 vCPU-hours."]}}